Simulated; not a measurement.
{"formula": "Bi2ScIrO8", "space_group": "Cmmm", "property": "magnetic ordering temperature, exchange couplings and magnons", "method": {"name": "r²SCAN linear response, with a classical Monte Carlo", "program": "The DFT code and UppASD 6.0.2"}, "notes": ["These values belong to the calculated collinear order, which may well not be the real one, and another order would have others.", "The spins are turned slightly, with all the electrons free to relax, and the energy is mapped on E = −Σ J e·e over pairs of unit vectors, so a positive J favours parallel spins.", "The model leaves out anisotropy, which can hold a collinear order against a small gain.", "The Curie–Weiss temperature is much rougher than an ordering temperature, and can have the wrong sign where couplings compete.", "A coupling's neighbours are the number of such pairs that an atom of its first site has, on average.", "An element's sites are numbered as they come in the structure.", "The values leave out spin–orbit coupling.", "The remaining notes are on the crystal's structure and ground state.", "Without a U, r²SCAN can turn an insulating oxide or halide with moments into a metal.", "The magnetic orders were compared without spin–orbit coupling, which is strong on Ir, and can change which is lowest.", "r²SCAN can give a metal moments that are too large, or that the real one lacks, and can choose the wrong order."], "caution": "Some of these results are doubtful; see the notes after them.", "structure": {"cell": {"a": 6.87, "b": 6.868, "c": 6.698}, "sites": [["Bi", "4k", 0, 0, 0.2505], ["Sc", "2b", 0.5, 0, 0], ["Ir", "2c", 0.5, 0, 0.5], ["O", "4g", 0.1959, 0, 0], ["O", "4h", 0.222, 0, 0.5], ["O", "8n", 0, 0.3198, 0.2624]], "relaxed_in": "r²SCAN", "starting_structure": "a calculated one from the Alexandria database"}, "values": {"curie_temperature_K": null, "mean_field_temperature_K": null, "curie_weiss_temperature_K": -2.0, "model_keeps_the_order": false, "magnon_bandwidth_meV": null, "mean_spins_with_what_they_induce_μB": {"Ir": 1.38}, "chief_couplings": [{"pair": "Ir–Ir", "distance_Å": 4.86, "neighbours": 4, "J_meV": -0.11}, {"pair": "Ir–Ir", "distance_Å": 6.7, "neighbours": 2, "J_meV": -1.66}, {"pair": "Ir–Ir", "distance_Å": 6.87, "neighbours": 2, "J_meV": -0.91}, {"pair": "Ir–Ir", "distance_Å": 6.87, "neighbours": 2, "J_meV": 0.8}, {"pair": "Ir–Ir", "distance_Å": 8.27, "neighbours": 8, "J_meV": 0.21}, {"pair": "Ir–Ir", "distance_Å": 9.59, "neighbours": 4, "J_meV": -0.34}, {"pair": "Ir–Ir", "distance_Å": 9.59, "neighbours": 4, "J_meV": 0.11}, {"pair": "Ir–Ir", "distance_Å": 10.86, "neighbours": 4, "J_meV": 0.26}, {"pair": "Ir–Ir", "distance_Å": 10.86, "neighbours": 4, "J_meV": 0.02}, {"pair": "Ir–Ir", "distance_Å": 13.74, "neighbours": 2, "J_meV": -0.28}, {"pair": "Ir–Ir", "distance_Å": 13.74, "neighbours": 2, "J_meV": 0.06}]}, "ground_state": {"method": "r²SCAN", "program": "dft", "energy_above_hull_meV_per_atom": 102, "magnetic_order": "ferromagnetic", "kind_of_order_is_decided_in_this_method": false}, "notes_on_the_results": {"notes": ["An oxide or a halide without a gap is often a false metal, whose couplings can be far from the real crystal's.", "In this calculation it is a metal. The moment on O2 (0.14 μB) counts as induced, and not as a spin. Induced moments are by Hirshfeld's partitioning.", "All of one atom's couplings add up to: Ir −0.51 meV. The model fades them out between 12 and 24 Å, and each sum is of the faded ones, though the chief couplings are given whole. Couplings that aren't listed change these sums markedly.", "Cooled in UppASD, the model ends in a spiral with a period of about 8.2 Å, 4.7 meV per spin below this order. In that state the Ir–Ir pairs at 6.70 Å that are parallel in this order have a mean cosine of −1.00, and the Ir–Ir pairs at 6.87 Å that are parallel in this order have a mean cosine of +0.25.", "In a classical Monte Carlo (UppASD) the cooled state orders at 25 K, against 34 K in mean field. Since that state isn't the collinear order that was calculated, neither of its temperatures is given as a value. Couplings from small turns may not hold so far from the calculated order, so they suggest only that turning some spins would lower it.", "The response is on a k-mesh of 576 points, with a smearing of 0.1 eV.", "A metal's distant couplings converge slowly. In our test on 142 metals of up to 16 atoms, by the force theorem, a k-mesh 1.5 times as fine, with the couplings faded out by 36 Å, changed the mean-field temperature by a median 1%. It changed those stiffnesses and magnon speeds that we would give as values by a median 3%, and one in ten by over 14%, and it reversed the order's stability against small turns in 9 of the metals.", "The remaining notes are on the crystal's structure and ground state.", "The magnetic order is undecided, since the lowest states are too close to rank with confidence.", "Spin–orbit coupling takes the ground state's density of states at the Fermi level from 0.25 to 0.31 per eV per atom."]}, "run_times": {"this_property": ["r²SCAN single point (12 atoms, 96 k-points, spin-polarised, light settings): 13 s on 4 vCPUs (AMD EPYC).", "r²SCAN single point with exchange couplings (12 atoms, 576 k-points, spin-polarised): 19 min on 8 vCPUs (Intel Xeon).", "UppASD, classical Heisenberg Monte Carlo temperature scan with the model's ground state (1 spin and 173 couplings per cell, supercells of some thousands of spins): 5.4 min on 2 vCPUs (AMD EPYC).", "Together these used 2.7 vCPU-hours."]}}